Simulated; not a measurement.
{"formula": "NdEr3S6", "space_group": "P2_1/m", "property": "point defect", "of": {"defect": "Mg on Er's site", "site": ["Er", "2e", 0.1614, 0.25, 0.5868]}, "method": {"name": "HSE06 supercell at one k-point, with the atoms held where r²SCAN left them after a search in PBEsol, and corrected for its size", "program": "VASP 6.6.1, with our DFT code for the band gap and the permittivities, and pydefect 0.10.1 for the correction"}, "notes": ["VASP then ran HSE06 on three of the defect's structures and on the perfect cell, with the atoms held. Those are the states that were stable in r²SCAN or might become so, and the hybrid hasn't tested any other charge. The valence-band top is the perfect cell's highest level, moved by r²SCAN's step from its k-point to the true top, and the gap of 1.8 eV is HSE06's by our DFT code. The 4f electrons of Nd and Er are held in the core, so any band edge, level or trapping that they would bring is left out.", "This Mg has no valence electron left to give once the defect's charge is −1, so at +1 the further holes are on the host's atoms. Only the nearest neighbours are listed, so longer bonds may be left out.", "The remaining notes are on the crystal's structure and ground state.", "Nd and Er are calculated as trivalent, with their 4f electrons held in the core, so those moments and levels are left out. Their PAW files are pslibrary's, regenerated with an added f projector that was set by agreement with VASP.", "The gap in r²SCAN is typically 20 to 30% too narrow, by our tests."], "values": {"host_band_gap_eV": 1.8, "stable_charges": [1, -1], "transition_levels": [{"charges": "+1/-1", "above_valence_band_eV": 0.25, "below_conduction_band_eV": 1.55}]}, "structure": {"cell": {"a": 10.992, "b": 3.952, "c": 11.262, "beta": 108.85}, "sites": [["Nd", "2e", 0.0492, 0.25, 0.1952], ["Er", "2e", 0.1614, 0.25, 0.5868], ["Er", "2e", 0.4412, 0.25, 0.3328], ["Er", "2e", 0.6801, 0.25, 0.0019], ["S", "2e", 0.1186, 0.25, 0.9635], ["S", "2e", 0.3944, 0.25, 0.5584], ["S", "2e", 0.4777, 0.25, 0.1117], ["S", "2e", 0.7343, 0.25, 0.7719], ["S", "2e", 0.8027, 0.25, 0.2513], ["S", "2e", 0.9182, 0.25, 0.5932]], "relaxed_in": "r²SCAN", "starting_structure": "a calculated one from the Materials Project"}, "ground_state": {"method": "r²SCAN", "program": "our DFT code", "energy_above_hull_meV_per_atom": 0, "magnetic_order_without_4f_moments": "none"}, "notes_on_the_results": {"notes": ["Charges from +1 to −1 were calculated, in a supercell of 60 atoms whose images lie 11.0 Å apart. There, at one mean-value k-point, away from Γ, VASP relaxed eleven defect structures with PBEsol, and then, with r²SCAN, the best at each charge that the defect held. A relaxation stops, often at its first step in the second functional, once it is predicted to gain under 4 meV more in the first or 8 meV in the second, and that gain is counted. One that runs out of steps may have up to 50 meV left. The size correction (after Kumagai and Oba) uses a static permittivity of 14.3 to 16.9 by axis. Of three sites it is on the one that is lowest at a charge of −1, by 0.05 and 0.49 eV in PBEsol. Its other charges were started only there, and on another site its levels may differ.", "As the Fermi level rises through the gap, the defect's charge goes from +1 to −1. (+1/−1) lies 0.25 eV above the valence-band top and 1.55 eV below the conduction-band bottom. It takes more than one electron at once (negative U), and there the charge 0 lies 0.22 eV higher by a hydrogen-like estimate.", "Counting from the valence-band top, the study from r²SCAN's energies, in the same gap, has (+1/−1) at 0.15 eV.", "At a charge of −1, it has 6 S at 2.56 to 2.83 Å, where Er had 6 S at 2.63 to 2.76 Å. At a charge of +1, it has 5 S at 2.41 to 2.69 Å, where Er had 6 S at 2.63 to 2.76 Å (of which 1 S is now 3.06 Å away), and lies 0.5 Å off the site, and one S atom has moved 0.9 Å off its site, and two S have formed a bond of 2.14 Å."], "on_the_method": {"known_error": "Only two deep acceptors' levels were checked, which were 0.06 and 0.13 eV deeper than measured."}}, "run_times": {"this_property": ["Our DFT code, r²SCAN single point (20 atoms, 24 k-points): 19 s on 4 vCPUs (Intel Xeon).", "Our DFT code, HSE06 single point (20 atoms, 48 k-points): 1.9 min on 32 vCPUs (AMD EPYC).", "Our DFT code, r²SCAN single point with band energies (20 atoms, 48 k-points, bands at 4 k-points): 24 s on 4 vCPUs (Intel Xeon).", "Our DFT code, r²SCAN DFPT Γ-point phonons, permittivity and Born charges with their ground state (20 atoms, 48 k-points, 336-point k-mesh for the field's response in a reduced basis): 34 min on 16 vCPUs (Intel Xeon).", "pydefect, finite-size charge corrections, 19 runs: 2 to 5 s each on 4 vCPUs (AMD EPYC), summing to 50 s.", "Its runs, timed or not, include those on the perfect crystal, and the semilocal search for the defect's structures."]}}